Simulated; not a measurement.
{"formula": "HgGeSe", "space_group": "P3m1", "property": "band gap under pressure", "method": {"name": "r²SCAN+rVV10, from cells of slightly less and more volume with the shape and atoms relaxed, at 0 K", "program": "dft", "known_error": "In our tests of r²SCAN on nine mostly stiff crystals without moments, the gap's dE/d ln V was on average 1.0 eV from the measured one and its dE/dP 7 meV per GPa, though a soft crystal's error per GPa can be many times that."}, "notes": ["Its molecules, chains or layers are only weakly bound to one another, so the modulus, and any slope per GPa, is rough.", "The remaining notes are on the crystal's structure and ground state.", "With spin–orbit coupling a gap in r²SCAN+rVV10 is usually too narrow, so it needn't be nearer the real one than the gap without."], "caution": "Some of these results are doubtful; see the notes after them.", "structure": {"cell": {"a": 3.623, "c": 7.21}, "sites": [["Hg", "1a", 0, 0, 0], ["Ge", "1b", "1/3", "2/3", 0.3781], ["Se", "1c", "2/3", "1/3", 0.5767]], "relaxed_in": "r²SCAN+rVV10", "starting_structure": "a calculated one from the Alexandria database"}, "values": {"gap_slope_with_pressure_meV_per_GPa": -635, "gap_slope_with_log_volume_eV": 11.6, "least_direct_gap_slope_with_log_volume_eV": 5.32, "hydrostatic_bulk_modulus_GPa": 18.2}, "ground_state": {"method": "r²SCAN+rVV10", "program": "dft", "energy_above_hull_meV_per_atom": 97, "band_gap_eV": 0.17, "band_gap_with_spin_orbit_eV": 0.06, "magnetic_order": "none"}, "notes_on_the_results": {"notes": ["With 1% less and more volume (steps of 0.01 in ln V), and the shape and atoms relaxed, the pressure changes by +0.17 and −0.20 GPa, which is a bulk modulus of 18.2 GPa. Each 1% of volume changes a by 0.06% and c by 0.89%.", "The r²SCAN+rVV10 gap changes by −116 meV when squeezed and by +115 meV when stretched, so dE/d ln V is 11.58 eV and dE/dP is −635.2 meV per GPa.", "The least direct gap changes by −53 meV when squeezed and by +53 meV when stretched, so its dE/d ln V is 5.32 eV and its dE/dP is −291.8 meV per GPa.", "Its elastic constants give a hydrostatic bulk modulus of 20.2 GPa instead, so the modulus and any slopes are rough.", "Spin–orbit coupling more than halves the gap in r²SCAN+rVV10, so these values, which leave it out, may be far off.", "The remaining notes are on the crystal's structure and ground state.", "Another structure of this formula, one from Alexandria in space group P2_1/m, lies 25 meV per atom below the crystal.", "In r²SCAN+rVV10, a gap as narrow as this crystal's is often half the real one, or less."]}, "run_times": {"this_property": ["r²SCAN+rVV10 relaxation in a fixed cell, 7 runs (3 atoms, 500 k-points): from 10 s (1 step) to 28 s (5 steps) on 4 vCPUs (AMD EPYC), summing to 1.9 min.", "r²SCAN+rVV10 single point with band energies, 3 runs (3 atoms): from 18 s (500 k-points, bands at 312 k-points) to 19 s (375 k-points, bands at 209 k-points) on 4 vCPUs (AMD EPYC), summing to 55 s.", "Together these used 11 vCPU-minutes."]}}